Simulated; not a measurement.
{"formula": "Ca5P3", "space_group": "I4/mcm", "property": "electric field gradients and quadrupole couplings", "method": {"name": "r²SCAN+rVV10", "program": "dft", "known_error": "In our tests on 74 crystals, none a known magnet or with a U, 83 quadrupole couplings lay typically 10% from the measured ones, but small ones can be far off, and in four salts with nearly degenerate d orbitals Fe's Mössbauer splittings were mostly 1.6 to 3 times too large."}, "notes": ["The gradients are for atoms at rest. Vzz is the tensor's principal value of largest size. A coupling is the size of eQVzz/h, for the isotope's tabulated quadrupole moment Q (Stone, IAEA, INDC(NDS)-0833, 2021). A site's number counts its element's sites in the structure's order.", "The gradients are those of the magnetic state, whose order, uneven filling of the orbitals or slight distortion can give a site a gradient or an asymmetry that the structure's symmetry forbids. Where it makes a site's atoms differ, the largest is given. An NQR line leaves out the hyperfine field of that order, which would split it.", "The remaining notes are on the crystal's structure and ground state.", "r²SCAN+rVV10 can choose the wrong magnetic order, or give one to a crystal that really has none."], "caution": "The crystal's structure or ground state is in some doubt; see the notes after the results.", "values": {"sites": {"Ca1": {"Vzz_1e21_V_per_m2": 3.45, "asymmetry": 0.0, "Vzz_axis": "along c (towards a neighbouring P)", "isotope": "43Ca", "quadrupole_coupling_size_MHz": 3.41, "highest_NQR_line_MHz": 0.73}, "Ca2": {"Vzz_1e21_V_per_m2": -1.62, "asymmetry": 0.19, "Vzz_axis": "towards a neighbouring P", "isotope": "43Ca", "quadrupole_coupling_size_MHz": 1.6, "highest_NQR_line_MHz": 0.342}, "P1": {"Vzz_1e21_V_per_m2": -1.36, "asymmetry": 0.0}, "P2": {"Vzz_1e21_V_per_m2": -1.75, "asymmetry": 0.65}}}, "structure": {"cell": {"a": 7.776, "c": 13.055}, "sites": [["Ca", "4c", 0, 0, 0], ["Ca", "16l", 0.1546, 0.6546, 0.1379], ["P", "4a", 0, 0, 0.25], ["P", "8h", 0.3451, 0.8451, 0]], "relaxed_in": "r²SCAN+rVV10", "starting_structure": "a calculated one from the Open Quantum Materials Database"}, "ground_state": {"method": "r²SCAN+rVV10", "program": "dft", "energy_above_hull_meV_per_atom": 55, "magnetic_order": "ferromagnetic", "kind_of_order_is_decided_in_this_method": false}, "notes_on_the_results": {"notes": ["The remaining notes are on the crystal's structure and ground state.", "The crystal lies 55 meV per atom above another structure of this formula, one built by analogy with a form of Ca₅As₃, in space group P6_3/mcm.", "The magnetic order is undecided, since a rougher run with opposed spins, which are slight within the atomic spheres, ended near or below parallel spins and wasn't followed up.", "In r²SCAN+rVV10, a gap as narrow as this crystal's is often half the real one, or less."]}, "run_times": {"this_property": ["r²SCAN+rVV10 single point with electric field gradients (16 atoms, 5×5×5 k-mesh, spin-polarised): 32 s on 16 vCPUs (Intel Xeon)."]}}